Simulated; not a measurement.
{"fragment": "HCl", "formula": "HCl", "covered_by": "Cl*, 7 in the cell, or 7.2 a nm²", "face": "CsCl-type RuSi(110)", "about": "Part of a network of reactions for the thermal atomic layer deposition of RuSi on itself. The slab was cut from the crystal at rev-vdW-DF2's lattice (a = 2.931 Å), and is 6.3 Å thick, with its lowest 50% of atoms held and Ru and Si outermost. In rev-vdW-DF2 it had the lowest surface energy of 8 endings of 5 low-index faces that aren't polar, each in its smallest cell, at chemical potentials midway between those of the film's equilibria with its two neighbouring solids. In rev-vdW-DF2's tests of this slab with Cl, CO and an adatom, a finer k-mesh than the energies' moved an energy of adsorption by up to 0.03 eV (1.5%), a wider cell (where the site was the same) by 0.02 eV (1.1%), and more held layers by 0.04 eV (2.2%), where the percentages are of those energies' mean size. The film is taken to be this form of the crystal, though it may grow in another, or be amorphous.", "method": "Plane-wave PAW DFT in our DFT code. rev-vdW-DF2 made the structures and vibrations, from starts that learned potentials proposed, and r²SCAN+rVV10, optB88-vdW and RPBE are single points on those structures. optB88-vdW is close kin to rev-vdW-DF2, so their agreement shows little. RPBE has no dispersion, so it binds large fragments too weakly, to the slab and to each other. A star marks what is adsorbed. Energies are electronic, with no zero-point energy unless they say so. PET-MAD ran with D3 dispersion. The slab is Ru32Si32, with its lowest 32 atoms held, in a cell of 0.97 nm² by 22.5 Å, with a dipole correction. Its k-mesh is 2×2 shifted for structures and 3×3 for energies, which are extrapolated from a Gaussian smearing of 0.2 eV. Each energy had a search for lower electronic states. rev-vdW-DF2's also tested for a magnet, and the other methods have spin only where it found one. In a bond or a structure the slab's atoms are marked (s) and the layer's (l), and z is from the slab's highest atom under the layer alone. Atoms count as bonded within 1.22 times the sum of their covalent radii plus 0.1 Å, and hollows of different stacking aren't told apart. Wavenumbers are with the slab held still, so by the reduced mass the stretch of a bond to one of its atoms is too low, by up to about half where that atom is much the lighter. The layer is held still too, so the stretch of a heavy atom's bond to one of its light atoms can be several times too low. The layer's copies are spectators, and whatever the equation names is added to them. Every structure has that same count, which stay whole on the slab but are arranged anew, and its energy is taken against the layer alone, as its own search arranged it, which needn't be the lowest way. What is added can squeeze the spectators into the rest of a small cell, which can cost more than on a wide face at this coverage. Only a metal atom that is added, bare or in a complex, may bond to spectators, and not if one of its ligands is their like. Any other bond to one counts as another species, and so as another step. Whether such a layer would form, or last at a process's temperature, isn't tested here.", "the_layer_alone_in_rev-vdW-DF2": {"copies_by_their_bonds": {"Cl to 1 Ru and 1 Si": 4, "Cl to 1 Ru": 1, "Cl to 2 Ru and 1 Si": 1, "Cl to 1 Si": 1}}, "known_errors": ["Against 9 binding energies of H, O and small molecules on Ru, Rh and Ir, derived from measurements, the mean absolute error was 0.33 eV (29% of the mean size) in rev-vdW-DF2, 0.49 (43%) in r²SCAN+rVV10, 0.33 (29%) in optB88-vdW and 0.29 (25%) in RPBE. In rev-vdW-DF2, all of them were too strong. RPBE's error is mostly that of NH₃ and two alkanes, which it binds too weakly or not at all. In rev-vdW-DF2, 7 differences between them of over 0.2 eV (0.61 on average) were 25% off, and 100% had the right sign. So rev-vdW-DF2 missed our pass mark (0.2 eV and 25%, with differences under 50% off and 85% right in sign). Trends between faces are barely tested. No measured case had a halogen, a precursor or a large ligand, or was on Mo or a compound.", "That check is of clean faces. Among spectators only two values were checked, water's binding among O on Ru and CO's barrier to burning among O on Rh (with 0.44 of a layer, against the measured 0.5), and the mean absolute error was 0.18 eV (20% of the mean size) in rev-vdW-DF2, 0.33 (37%) in r²SCAN+rVV10, 0.18 (21%) in optB88-vdW and 0.27 (30%) in RPBE. These are too few for a pass.", "A lower arrangement may exist. A fragment that is no step's reactant has seldom had such a start.", "Of 161 random states and tops on covered faces, a search twice as long from another seed found one lower by over 0.1 eV for 29 (18%), by 1.12 eV at most, and only a higher one for 25. It found one for 1 of the 2 that had none.", "In 14 random cases with no spin in the narrower cells, VASP's r²SCAN+rVV10 gave the saddles' heights over their two ends within 0.008 eV of this program's on average (1.0% of their mean size), and 0.04 eV at worst."], "search": "The learned potential PET-MAD relaxed 128 starts, and then 64 changes to the lowest. Some were set aside, as it bonded to a spectator (53 starts). Another learned potential relaxed the lowest again. DFT relaxed 5 of the proposed structures.", "reaction": "HCl(g) → HCl*", "its_energy_eV": {"covered": {"rev-vdW-DF2": -0.39, "r²SCAN+rVV10": -0.45, "optB88-vdW": -0.39, "RPBE": 0.16, "range": "0.61 eV, 176% of their mean size (0.06 eV without RPBE)", "signs": "differ, but only by RPBE's"}, "clean": {"rev-vdW-DF2": -0.25, "r²SCAN+rVV10": -0.33, "optB88-vdW": -0.25, "RPBE": 0.18}}, "rise_from_the_clean_face_eV": {"rev-vdW-DF2": -0.13, "r²SCAN+rVV10": -0.13, "optB88-vdW": -0.14, "RPBE": -0.03, "range": "0.11 eV, 102% of their mean size (0.01 eV without RPBE)", "signs": "too near zero to tell"}, "in_rev-vdW-DF2": {"bonded": "it lies clear of the slab", "bonded_on_the_clean_face": "Cl to 1 Ru", "bonds_to_the_slab_Å": "none, and the nearest contact is 3.23 Å", "own_bonds_Å": {"Cl1–H2": 1.33}, "bader_charge_e": -0.04, "bader_charges_e": {"Cl1": -0.36, "H2": 0.33}, "work_function_eV": {"the_layer_alone": 5.92, "with_it": 6.02}, "wavenumbers_cm-1": "51 60 88 439 518 2350", "to_the_nearest_spectators_Å": ["H2–Cl(l) 2.13", "Cl1–Cl(l) 3.62", "Cl1–Cl(l) 3.71"], "structure_Å": "Cl1 0.00 0.00 2.74; H2 -0.12 1.30 2.48; Cl(l) -0.28 3.32 1.83; Cl(l) -3.33 0.19 1.34; Cl(l) 1.40 -3.14 1.32"}, "notes": ["HCl* is bound differently on the clean face (Cl to 1 Ru), so the two faces' values are of unlike states."], "doubts": ["Some of these results are doubtful; see the notes after them."], "notes_on_the_results": {"doubts": ["In rev-vdW-DF2 2 of 5 starts of HCl* didn't stay as they were. The lowest of those bonded to a spectator, or changed or pushed off one, 0.06 eV below the given state, which may be short-lived."]}, "run_times": ["a search for a fragment's layers with the learned potential PET-MAD (80 atoms): 1,948 s on 16 vCPUs (AMD EPYC).", "anneals by molecular dynamics, and relaxations with a learned potential, and not DFT (71 atoms): 162 s on one shared H100.", "relaxations with a learned potential, and not DFT, 2 runs (71 to 73 atoms): 2 s each on one shared H100.", "rev-vdW-DF2 relaxation of a slab in our DFT code, 10 runs (71 to 73 atoms): 39 to 135 s each on 16 vCPUs (AMD EPYC, Intel Xeon).", "rev-vdW-DF2 single point on a slab in our DFT code, with a search for lower electronic states, 3 runs (71 to 73 atoms): 15 to 210 s each on 16 vCPUs (AMD EPYC).", "a search for a fragment's poses with the learned potential PET-MAD (66 atoms): 103 s on 16 vCPUs (AMD EPYC).", "a search for a fragment's poses among spectators with the learned potential PET-MAD (73 atoms): 359 s on 16 vCPUs (Intel Xeon).", "r²SCAN+rVV10 single point on a slab in our DFT code, with a search for lower electronic states, 2 runs (71 to 73 atoms): 69 to 106 s each on 16 vCPUs (AMD EPYC).", "optB88-vdW single point on a slab in our DFT code, with a search for lower electronic states, 2 runs (71 to 73 atoms): 24 to 42 s each on 16 vCPUs (AMD EPYC).", "RPBE single point on a slab in our DFT code, with a search for lower electronic states, 2 runs (71 to 73 atoms): 32 to 50 s each on 16 vCPUs (AMD EPYC, Intel Xeon).", "rev-vdW-DF2 force constants of an adsorbate by finite differences in our DFT code (73 atoms): 86 s on 16 vCPUs (AMD EPYC)."]}